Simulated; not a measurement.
{"formula": "Zn2CrV3O8", "space_group": "R-3", "property": "electronic permittivity and Born charges", "method": {"name": "HSE06 perturbation theory, with the ions held, on the structure from r²SCAN+U (U = 1 eV on Cr and 1 eV on V), in its magnetic order", "program": "dft", "known_error": "In our tests of HSE06 on 15 magnetic insulators, beside four in which it gave no value or didn't finish, the electronic permittivity was typically 6% from the measured one, and no crystal's mean error was much over 10%, except in two compounds of Eu, whose values were 20 and 51% too high."}, "notes": ["The indices and the reflectance, at normal incidence, hold well below the gap and above the vibrations, and the polarisability is by Clausius and Mossotti's relation. A single permittivity is a mean over directions, and the single index and the reflectance follow from the mean electronic permittivity. The principal indices are listed lowest first, and the birefringence is their spread.", "Tensors have x along a and y in the plane of a and b, and a Born tensor is that of the atom at its site's listed position, with a row for each direction of the field. An element's sites are numbered in the structure's order.", "The structure's stability wasn't tested in HSE06.", "The remaining notes are on the crystal's structure and ground state.", "In our tests on oxides, the gap in r²SCAN with a U missed measured ones by 0.5 eV on average, and was about as often too wide as too narrow.", "r²SCAN+U can choose the wrong magnetic order, or give one to a crystal that really has none.", "With a U, an order of the d orbitals can distort a crystal far more than it really does."], "caution": "Some of these results are doubtful; see the notes after them.", "structure": {"cell": {"a": 5.936, "c": 14.521}, "sites": [["Zn", "6c", 0, 0, 0.3749], ["Cr", "3a", 0, 0, 0], ["V", "9d", 0.5, 0, 0.5], ["O", "6c", 0, 0, 0.2388], ["O", "18f", 0.0279, 0.5061, 0.7517]], "relaxed_in": "r²SCAN+U (U = 1 eV on Cr and 1 eV on V)", "starting_structure": "a guess, made by putting other elements into another crystal's structure, and relaxing or resizing it with learned potentials"}, "values": {"electronic_permittivity": 4.5, "refractive_index": 2.12, "principal_refractive_indices": [2.094, 2.134, 2.134], "birefringence": 0.04, "reflectance_below_the_gap": 0.129, "electronic_polarisability_Å3_per_formula_unit": 19.0, "electronic_permittivity_tensor": [[4.55, 0, 0], [0, 4.55, 0], [0, 0, 4.39]], "born_charges_e": [{"site": "Zn", "mean": 2.33, "tensor": [[2.35, 0.02, 0], [-0.02, 2.35, 0], [0, 0, 2.29]]}, {"site": "Cr", "mean": 3.01, "tensor": [[2.46, -0.05, 0], [0.05, 2.46, 0], [0, 0, 4.11]]}, {"site": "V", "mean": 3.21, "tensor": [[2.56, -0.48, 0.26], [-0.7, 4.25, -0.4], [0.38, -0.43, 2.81]]}, {"site": "O1", "mean": -2.22, "tensor": [[-2.28, -0.19, 0], [0.19, -2.28, 0], [0, 0, -2.1]]}, {"site": "O2", "mean": -2.14, "tensor": [[-2.15, 0.06, 0.02], [0.04, -2.12, -0.02], [-0.08, 0.11, -2.16]]}]}, "ground_state": {"method": "r²SCAN+U", "program": "dft", "energy_above_hull_meV_per_atom": 2, "magnetic_order": "ferrimagnetic"}, "notes_on_the_results": {"notes": ["Where the gap without exact exchange is narrow or closed, as it is here, HSE06's electronic permittivity can be far off.", "The remaining notes are on the crystal's structure and ground state.", "The crystal's structure is within 0.1 Å of space group R-3m.", "The crystal's relaxation began in space group R-3m with 14 atoms in the primitive cell, and didn't keep that symmetry."]}, "run_times": {"this_property": ["HSE06 single point (14 atoms, 4×4×4 k-mesh, spin-polarised): 2.5 min on 16 vCPUs (Intel Xeon).", "HSE06 DFPT permittivity and Born charges with their ground state (14 atoms, 4×4×4 k-mesh, further k-points of its own for the field's response, spin-polarised): 3.5 min on 32 vCPUs (AMD EPYC).", "Together these used 2.5 vCPU-hours."]}}